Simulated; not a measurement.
{"formula": "ZrTi4Ga2", "space_group": "Cmmm", "property": "altermagnetism and spin splitting", "method": {"name": "r²SCAN", "program": "dft", "known_error": "Its classing of a given order agreed with a second analysis for all 137 antiferromagnets in our tests, so it is as sure as the calculated order and structure."}, "notes": ["These values belong to the calculated collinear order, which may well not be the real one, and another order would have others.", "In the calculated order, spins are parallel out to 2.73 Å, and opposed in all of the Ti1–Ti2 pairs at 2.90 Å and in all of the Ti1–Ti1 pairs at 2.90 Å. An element's sites are numbered as they come in the structure. The real crystal's pattern can be another."], "caution": "The crystal's structure or ground state is in some doubt; see the notes after the results.", "structure": {"cell": {"a": 4.089, "b": 16.806, "c": 3.607}, "sites": [["Zr", "2a", 0, 0, 0], ["Ti", "4i", 0, 0.3114, 0], ["Ti", "4j", 0, 0.1766, 0.5], ["Ga", "4j", 0, 0.4292, 0.5]], "relaxed_in": "r²SCAN", "starting_structure": "a calculated one from the Alexandria database"}, "values": {"is_altermagnet": false, "largest_spin_moment_within_a_sphere_μB": 0.65}, "ground_state": {"method": "r²SCAN", "program": "dft", "energy_above_hull_meV_per_atom": 84, "magnetic_order": "antiferromagnetic"}, "notes_on_the_results": {"notes": ["It isn't an altermagnet, since a translation takes one spin's atoms to the other's, which makes the two spins' bands the same at every k-point. None of the orders that were searched is one.", "The remaining notes are on the crystal's structure and ground state.", "Only some starts reach its moments, and DFT often gives such a metal moments that the real one lacks, so this one's may not be real."]}}